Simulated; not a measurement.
{"formula": "Ba6SnNb4O18", "space_group": "R-3m", "property": "point defect", "of": {"defect": "Sb on Sn's site"}, "method": {"name": "r²SCAN supercell at one k-point, searched from several starting structures in PBEsol, relaxed in VASP, given its energies by single points in our DFT code, corrected for its size, and set against HSE06's band edges", "program": "VASP 6.6.1 for the supercells' structures, with our DFT code for their energies, our DFT code for the band edges and the permittivity, and pydefect 0.10.1 for the correction", "known_error": "Twenty donors' levels were 0.15 eV from measured ones on average, but the seven deeper than 0.1 eV were 0.4 off and the worst 1.4; formation energies were 0.5 eV off for Schottky and Frenkel pairs, nearly all in halides, and a like calculation of neutral oxygen vacancies was 0.8 eV off. All those tests but the oxygen vacancies' had VASP's energies for the supercells, and not our DFT code's. The cells weren't relaxed again in our DFT code, which would usually change the energies only slightly."}, "notes": ["Charges from +1 to −1 were calculated, in a supercell of 87 atoms whose images lie 10.1 Å apart. There, at one mean-value k-point, away from Γ, VASP relaxed ten defect structures with PBEsol, and then, with r²SCAN, the best at each charge that the defect held. A relaxation stops, often at its first step in the second functional, once it is predicted to gain under 4 meV more in the first or 8 meV in the second, and that gain is counted. One that runs out of steps may have up to 50 meV left. The size correction (after Kumagai and Oba) uses a static permittivity of 20 to 37 by axis.", "Only the nearest neighbours are listed, so longer bonds may be left out. In such a compound of Nb, HSE06's gap may be too wide as well as too narrow, and the levels' depths err with it. The edges' error also passes into the formation energies of charged states, and of those with a shallow or localised carrier.", "The remaining notes are on the crystal's structure and ground state.", "In a wide-gap oxide of Ti, V, Nb, Ta, Mo or W, the gap in r²SCAN is typically 0 to 15% below the measured edge of absorption, by our tests."], "caution": "Some of these results are doubtful; see the notes after them.", "values": {"host_band_gap_eV": 4.76, "stable_charges": null, "transition_levels": [{"charges": "+1/0", "above_valence_band_eV": null, "below_conduction_band_eV": null}], "formation_energy_with_fermi_level_at_valence_band_top_eV": {"+1": -3.13, "0": null}, "formation_energy_with_fermi_level_in_mid_gap_eV": -0.74, "growth_for_these_energies": {"favours_the_defect": "most", "chemical_potentials_from_elements_at_0_K_eV": {"Sb": -0.75, "Sn": -1.86}, "in_equilibrium_with": ["solid Ba₅Nb₄O₁₅ from the Materials Project", "solid Ba₄Sb₂O₉ (structure by analogy)", "solid Ba₂Sb₂O₅ from the Materials Project", "solid BaSb₂O₆ from the Materials Project"]}, "unpaired_electrons": {"+1": 0, "0": 1}}, "structure": {"cell": {"a": 5.816, "c": 42.607}, "sites": [["Ba", "6c", 0, 0, 0.086], ["Ba", "6c", 0, 0, 0.1864], ["Ba", "6c", 0, 0, 0.3614], ["Sn", "3a", 0, 0, 0], ["Nb", "6c", 0, 0, 0.2762], ["Nb", "6c", 0, 0, 0.4492], ["O", "18h", 0.1635, 0.8365, 0.6944], ["O", "18h", 0.1636, 0.8364, 0.2521], ["O", "18h", 0.1634, 0.8366, 0.5313]], "relaxed_in": "r²SCAN", "starting_structure": "a calculated one from the Materials Cloud three-dimensional crystals database, as copied in the data set Massive Atomic Diversity"}, "ground_state": {"method": "r²SCAN", "program": "our DFT code", "energy_above_hull_meV_per_atom": 0, "magnetic_order": "none"}, "notes_on_the_results": {"notes": ["Aligned by the mean electrostatic potential, HSE06's valence-band top lies 0.74 eV below r²SCAN's, and its conduction-band bottom 0.31 eV above r²SCAN's, whose gap is 3.72 eV with the supercell's settings. These values leave out spin–orbit coupling, which narrows the ground state's gap by 0.02 eV. Unless it is said below, a deep level stays put while those edges move, so its depth changes by that edge's shift.", "The formation energies and levels are from single points in our DFT code with r²SCAN, at the same k-point, on the structures that VASP relaxed: the perfect cell's and the defect's at charges of +1, 0 and −1, and also as the trapped electron distorts it. The elements' energies are our DFT code's too, as the chemical potentials are. The structures, the spins, the orbitals that decide which states count and the relaxation that follows a capture are VASP's. So are r²SCAN's own gap and band edges above.", "At a charge of +1, it has 6 O at 2.00 Å, where Sn had 6 O at 2.08 Å. At a charge of −1, it has 6 O at 2.13 to 2.27 Å, where Sn had 6 O at 2.08 Å.", "The following capture's numbers are only for information, and aren't settled, since the energy of one of its two charges isn't. At a charge of 0 the defect can capture a hole from the valence-band top, which frees 4.15 eV. The atoms then move, by 1.5 amu^½ Å in mass-weighted distance, and give 1.34 eV to phonons, so the emission peaks at 2.81 eV. Of that relaxation, 0.32 eV is the correction for the cell's size, mostly for the ions' polarisation beyond it. The motion and its forces are only those within the cell. By the forces that set off that motion, the phonons' mean energy is 79 meV, and so the Huang–Rhys factor is 17. That makes the band 0.77 eV wide at half its height in the cold, and 0.80 eV at 300 K. The two states' parabolas cross 1.5 eV up, which is the classical barrier to capture without light. Any error in HSE06's gap passes into these energies. This capture is at the level (+1/0), 4.15 eV above the valence-band top and 0.61 eV below the conduction-band bottom. That isn't among the levels above, since the state at a charge of 0 misses being stable by 0.36 eV where it comes nearest. In that state the electron traps itself. 29% of its orbital is on one Sb, with 44% in all on six O nearby. The Sb's 6 bonds to O, of 2.00 Å, lengthen by 0.10 Å.", "At a charge of −1, but for the move of the conduction-band bottom to HSE06's, electrons are bound hardly more deeply than in the perfect crystal, if at all, and may lie on the host. So that charge isn't counted. The charge 0 misses being stable by 0.36 eV. But its electron is taken to move with the conduction-band bottom from r²SCAN to HSE06, which adds 0.31 eV, while those at −1 aren't, in much the same structure. So it may be stable, and its energy and levels aren't settled. Whether a charge more negative than 0 is stable isn't known, since that turns on an energy that this method can't give.", "These numbers aren't settled, and are only for information. The charges that came out stable are +1 and −1. With the Fermi level at the valence-band top, the formation energy came out at 1.03 eV at a charge of 0 and 4.46 eV at −1. A localised carrier's energy is from an orbital of the distorted cell without it, and moves with its band edge from r²SCAN to HSE06. Counted from the valence-band top, the runs put the level (+1/−1) at 3.79 eV.", "O₂ is taken as no richer than at 1000 K and 1 bar, and all else is at 0 K. With the Fermi level less than 3.13 eV above the valence-band top its energy is below zero, so it would form until it had pushed the Fermi level back."]}, "run_times": {"this_property": ["Our DFT code, r²SCAN single point (29 atoms, 32 k-points): 14 s on 4 vCPUs (AMD EPYC).", "Our DFT code, HSE06 single point with band energies (29 atoms, 16 k-points, bands at 5 k-points): 3.0 min on 16 vCPUs (AMD EPYC).", "Our DFT code, r²SCAN single point with band energies (29 atoms, 50 k-points, bands at 4 k-points): 18 s on 4 vCPUs (AMD EPYC).", "Our DFT code, r²SCAN DFPT Γ-point phonons, permittivity and Born charges with their ground state (29 atoms, 32 k-points, further k-points of its own for the field's response): 1.8 min on 16 vCPUs (AMD EPYC).", "pydefect, finite-size charge corrections, 14 runs: 2 to 5 s each on 4 vCPUs (AMD EPYC), summing to 40 s.", "Our DFT code, r²SCAN single point, 5 runs (87 atoms, 1 k-point): from 41 s (charged cell) to 3.8 min (spin-polarised) on 4 vCPUs (Intel Xeon), summing to 11 min.", "Our DFT code, r²SCAN single point with band energies (29 atoms, 50 k-points, bands at 13 k-points): 47 s on 4 vCPUs (Intel Xeon).", "Its runs, timed or not, include those on the perfect crystal, and any on an element, but not those behind its hull of competing phases."]}}